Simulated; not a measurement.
{"formula": "C12H16Cl2N4O5", "space_group": "P-1", "property": "relaxed structure and formation energy", "method": {"name": "r²SCAN+rVV10", "program": "dft", "known_error": "On molecular and organic crystals with hydrogen in our tests, none with a Hubbard U, it put 14 formation energies 0.1 eV per atom below their measured enthalpies, and made volumes 5% too small, on average. Its competing phases and elements may have used any of our builds. Put on one zero, their energies agreed within 0.13 meV per atom in nine of ten, but about one magnetic run in fifty ended in another state."}, "notes": ["The hull is built from a list of measured and predicted phases of these elements, in the same method. Most of those were relaxed by a learned potential and then loosely by DFT, which in a few left the potential's cell as it was.", "The formation energy leaves out zero-point energy, which matters with so much hydrogen, and in our tests those of compounds rich in N–H bonds lay 0.06 to 0.19 eV per atom below their measured enthalpies.", "The cohesive energy is relative to free atoms, and not to free molecules.", "An organic compound can lie far above the hull and still keep, since its bonds change only over high barriers.", "The groups are judged by their atoms' distances, and leave out bonds to metals.", "A label such as C1 counts that element's sites, in the structure's order.", "The formation energy is relative to graphite, H₂ molecules, O₂ molecules, N₂ molecules and Cl₂ molecules.", "Our list of phases has no other structure of this formula, so none was compared.", "In a crystal of molecules, the gap in r²SCAN+rVV10 was typically 35 to 45% narrower than by G₀W₀ in our tests."], "values": {"formation_energy_eV_per_atom": -0.469, "energy_above_hull_meV_per_atom": 156, "cohesive_energy_eV_per_atom": 4.72, "band_gap_eV": 2.86, "gap_is_direct": false, "least_direct_gap_eV": 2.89, "density_g_per_cm3": 1.64, "volume_Å3_per_atom": 9.52, "magnetic_order": "none", "covalent_groups_of_non_metals_per_formula_unit": {"C6H7N2O2": 2, "H2O": 1}, "dimensions_of_bonding": 0, "is_polar": false, "nearest_neighbours_Å": {"H–O": 0.98, "H–N": 1.01, "C–H": 1.08, "C–O": 1.22, "C–N": 1.32, "C–C": 1.37, "H–Cl": 1.98}, "neighbours": {"C1, C2, C5 and C6": "1 H at 1.08 Å and 2 C at 1.37 to 1.39 Å (C–C–C 118 to 122°)", "C3 and C9": "1 H at 1.08 Å, 1 N at 1.34 to 1.35 Å and 1 C at 1.37 Å (N–C–C 120 to 121°)", "C4 and C10": "3 C at 1.38 to 1.47 Å", "C7 and C11": "2 O at 1.22 to 1.33 Å (123° apart) and 1 C at 1.47 Å", "C8 and C12": "2 N at 1.32 to 1.36 Å and 1 C at 1.42 Å", "H1, H2, H3, H4, H5 and H9": "1 C at 1.08 Å", "H6": "1 O at 1.02 Å, facing 1 O at 1.56 Å (O–H···O 167°)", "H7 and H8": "1 O at 0.98 to 0.99 Å, facing 1 Cl at 2.08 to 2.17 Å (O–H···Cl 167 to 171°)", "H10": "1 O at 1.01 Å, facing 1 Cl at 1.98 Å (O–H···Cl 177°)", "H11 and H14": "1 N at 1.02 to 1.04 Å, facing 1 Cl at 2.04 to 2.19 Å (N–H···Cl 156 to 169°)", "H12": "1 N at 1.01 Å, facing 1 O at 2.00 Å (N–H···O 126°)", "H13": "1 N at 1.01 Å, facing 1 Cl at 2.81 Å (N–H···Cl 136°)", "H15": "1 N at 1.03 Å, facing 1 Cl at 2.30 Å (N–H···Cl 151°)", "H16": "1 N at 1.01 Å, facing 1 O at 1.93 Å (N–H···O 127°)", "O1 and O3": "1 H at 1.01 to 1.02 Å and 1 C at 1.32 to 1.33 Å", "O2": "2 H at 0.98 and 0.99 Å (104° apart)", "O4 and O5": "1 C at 1.22 Å", "N1 and N3": "1 H at 1.03 to 1.04 Å and 2 C at 1.34 to 1.36 Å (C–N–C 124°)", "N2 and N4": "2 H at 1.01 to 1.02 Å (119 to 121° apart) and 1 C at 1.32 Å", "Cl1 and Cl2": "1 H at 1.98 to 2.04 Å"}, "lowest_mixture_of_other_formulas": [{"formula": "NH4HCO3", "space_group": "Pccn", "share_of_atoms": 0.385, "formation_energy_eV_per_atom": -0.965, "structure_is_from": "the Materials Project"}, {"formula": "NH4Cl", "space_group": "P-43m", "share_of_atoms": 0.308, "formation_energy_eV_per_atom": -0.706, "structure_is_from": "the Materials Project"}, {"formula": "C", "share_of_atoms": 0.256}, {"formula": "C3H3O3N3", "space_group": "C2/c", "share_of_atoms": 0.051, "formation_energy_eV_per_atom": -0.711, "structure_is_from": "the Materials Project"}], "energy_above_that_mixture_meV_per_atom": 156}, "measured": ["Measured at 180 K: a = 7.895 Å, b = 9.164 Å, c = 11.028 Å, α = 81.39°, β = 81.28° and γ = 81.68° (Bouchene et al., Acta Crystallographica E, 2012; COD 2234512). The relaxed volume is 4.0% smaller. In the measured cell, the relaxed fractional coordinates put every atom but H within 0.09 Å of its measured place, and every H within 0.26 Å. A measured place of H is often rough, above all where it was found with X-rays, which hardly see H and put it too near the atom that it is bonded to.", "Measured: volume 9.92 Å³/atom (180 K, diffraction)."], "structure": {"cell": {"a": 7.744, "b": 9.028, "c": 10.946, "alpha": 80.75, "beta": 80.99, "gamma": 83.11}, "sites": [["C", "2i", 0.0215, 0.2498, 0.3028], ["C", "2i", 0.0211, 0.713, 0.8182], ["C", "2i", 0.0703, 0.6702, 0.6074], ["C", "2i", 0.1499, 0.5985, 0.8487], ["C", "2i", 0.1575, 0.1085, 0.7258], ["C", "2i", 0.1866, 0.0702, 0.8499], ["C", "2i", 0.1923, 0.5604, 0.9775], ["C", "2i", 0.241, 0.5168, 0.7531], ["C", "2i", 0.2479, 0.0226, 0.6399], ["C", "2i", 0.3061, 0.951, 0.8864], ["C", "2i", 0.3369, 0.9091, 0.0176], ["C", "2i", 0.4023, 0.8672, 0.7939], ["H", "2i", 0.0485, 0.2254, 0.109], ["H", "2i", 0.0491, 0.6892, 0.5106], ["H", "2i", 0.0661, 0.203, 0.697], ["H", "2i", 0.1224, 0.1604, 0.3261], ["H", "2i", 0.1145, 0.135, 0.9199], ["H", "2i", 0.1449, 0.6241, 0.1408], ["H", "2i", 0.2243, 0.6929, 0.2999], ["H", "2i", 0.2313, 0.5181, 0.3228], ["H", "2i", 0.2338, 0.0398, 0.5417], ["H", "2i", 0.2631, 0.9523, 0.1835], ["H", "2i", 0.2619, 0.5004, 0.5665], ["H", "2i", 0.3988, 0.3671, 0.8548], ["H", "2i", 0.4243, 0.3503, 0.6959], ["H", "2i", 0.4171, 0.3013, 0.2565], ["H", "2i", 0.4312, 0.8443, 0.6084], ["H", "2i", 0.4479, 0.279, 0.0966], ["O", "2i", 0.109, 0.6537, 0.0537], ["O", "2i", 0.168, 0.608, 0.2817], ["O", "2i", 0.2331, 0.9889, 0.0965], ["O", "2i", 0.2935, 0.452, 0.0107], ["O", "2i", 0.4486, 0.8093, 0.0508], ["N", "2i", 0.1969, 0.5605, 0.6363], ["N", "2i", 0.3649, 0.4036, 0.7685], ["N", "2i", 0.3636, 0.906, 0.675], ["N", "2i", 0.4773, 0.2466, 0.1845], ["Cl", "2i", 0.3072, 0.8786, 0.3575], ["Cl", "2i", 0.3642, 0.3481, 0.4496]], "relaxed_in": "r²SCAN+rVV10", "before_relaxation": {"source": "a measured one from the Crystallography Open Database", "space_group": "P-1", "cell": {"a": 7.895, "b": 9.164, "c": 11.028, "alpha": 81.39, "beta": 81.28, "gamma": 81.68}, "sites": [["C", "2i", 0.0105, 0.2489, 0.3027], ["C", "2i", 0.0293, 0.7123, 0.8175], ["C", "2i", 0.0794, 0.6708, 0.6093], ["C", "2i", 0.154, 0.5973, 0.848], ["C", "2i", 0.1655, 0.1045, 0.7233], ["C", "2i", 0.1918, 0.0668, 0.8468], ["C", "2i", 0.1939, 0.5577, 0.9764], ["C", "2i", 0.2444, 0.5146, 0.7534], ["C", "2i", 0.2572, 0.0198, 0.6394], ["C", "2i", 0.3094, 0.9495, 0.8834], ["C", "2i", 0.3389, 0.9083, 0.014], ["C", "2i", 0.4068, 0.8649, 0.7925], ["H", "2i", 0.0304, 0.2339, 0.1208], ["H", "2i", 0.0559, 0.6936, 0.5281], ["H", "2i", 0.087, 0.1856, 0.6992], ["H", "2i", 0.0956, 0.171, 0.322], ["H", "2i", 0.128, 0.1227, 0.9058], ["H", "2i", 0.1362, 0.6253, 0.1211], ["H", "2i", 0.213, 0.6854, 0.293], ["H", "2i", 0.22, 0.535, 0.3166], ["H", "2i", 0.2407, 0.0421, 0.5566], ["H", "2i", 0.2555, 0.9608, 0.1619], ["H", "2i", 0.2575, 0.512, 0.5796], ["H", "2i", 0.3947, 0.3702, 0.8412], ["H", "2i", 0.4143, 0.3568, 0.7067], ["H", "2i", 0.4228, 0.2962, 0.2448], ["H", "2i", 0.426, 0.8514, 0.6191], ["H", "2i", 0.4503, 0.2761, 0.1114], ["O", "2i", 0.1101, 0.6514, 0.0512], ["O", "2i", 0.1683, 0.6112, 0.2787], ["O", "2i", 0.2335, 0.9882, 0.0911], ["O", "2i", 0.292, 0.4505, 0.0092], ["O", "2i", 0.4486, 0.811, 0.0472], ["N", "2i", 0.202, 0.5588, 0.6384], ["N", "2i", 0.3651, 0.4007, 0.7689], ["N", "2i", 0.3717, 0.904, 0.6747], ["N", "2i", 0.4752, 0.2489, 0.1853], ["Cl", "2i", 0.3029, 0.8819, 0.3513], ["Cl", "2i", 0.3592, 0.3496, 0.4489]]}}, "notes_on_the_results": {"notes": ["DFT reaches this structure both by itself and after a learned potential has taken the relaxation's first steps. No distortion of lower symmetry was looked for, except any that an order of spins or orbitals brings, so the crystal may be unstable against one.", "The strongest bonds, judged by their lengths, form separate C₆H₇O₂N₂ and H₂O groups and single Cl atoms, and the shortest contact between those is H–O at 1.56 Å. Between atoms other than H it is O–O at 2.57 Å.", "The relaxed crystal is itself among the listed phases, and the Materials Project or the COD lists a sample in its space group.", "No moments survive from a start with parallel spins.", "The band gap is indirect, from the zone-boundary point k = (0, 0, 0.5) to Γ. At their nearest, the two edges' k-points lie 0.29 Å⁻¹ apart. The least direct gap lies at the zone-boundary point k = (0, 0, 0.5). Here k is in the reciprocal axes of the conventional cell."]}, "run_times": {"relaxation_and_ground_state": ["The learned potential PET-MAD, first guess at the structure, which DFT may not use (78 atoms): 57 s on 4 vCPUs (AMD EPYC).", "r²SCAN+rVV10 single point, 2 runs (78 atoms, spin-polarised): 16 s (18 k-points) and 17 s (12 k-points) on 16 vCPUs.", "r²SCAN+rVV10 relaxation, 3 runs (78 atoms): from 24 s (60 k-points, 2 steps) to 97 s (12 k-points, 13 steps) on 16 vCPUs, summing to 3.3 min.", "r²SCAN+rVV10 single point with band energies, 4 runs (78 atoms, 18 k-points): from 11 s (bands at 16 k-points) to 84 s (bands at 65 k-points) on 16 vCPUs, summing to 2.2 min.", "Together these used 1.7 vCPU-hours."]}}